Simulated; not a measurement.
{"formula": "Ni2BiS", "space_group": "I-42d", "property": "electric field gradients and quadrupole couplings", "method": {"name": "r²SCAN", "program": "our DFT code", "known_error": "In our tests on 74 crystals, 83 quadrupole couplings of various elements lay typically 10% from the measured ones, and within 25% four times in five, though small ones can be far off."}, "notes": ["The gradients are for atoms at rest. Vzz is the tensor's principal value of largest size. A coupling is the size of eQVzz/h, for the isotope's tabulated quadrupole moment Q (Stone, IAEA, INDC(NDS)-0833, 2021, and for Bi arXiv:2503.19488). The gradients are calculated with harder PAW data than usual, which can change the gradients at elements other than Bi by about a tenth.", "Spin–orbit coupling is left out, which can move the gradients at and beside Bi. In our tests it moved some heavy elements' by next to nothing, and Bi's in Bi₂Se₃ by over half.", "The gradient at Ni is less sure than the known error says. In our repeats of gradients over 0.3 × 10²¹ V/m² that passed our other checks, our DFT code's and VASP's sizes differed by over a quarter at 17 of 48 sites of Ni and 12 of 44 of Ir, against 4% of all others."], "caution": "Some of these results are doubtful; see the notes after them.", "values": {"sites": {"Ni": {"Vzz_1e21_V_per_m2": -2.6, "asymmetry": 0.59, "isotope": "61Ni", "quadrupole_coupling_size_MHz": 10.2, "highest_NQR_line_MHz": 5.37}, "Bi": {"Vzz_1e21_V_per_m2": -48.4, "asymmetry": 0.0, "Vzz_axis": "along c", "isotope": "209Bi", "quadrupole_coupling_size_MHz": 494, "highest_NQR_line_MHz": 82.3}, "S": {"Vzz_1e21_V_per_m2": -3.01, "asymmetry": 0.0, "isotope": "33S", "quadrupole_coupling_size_MHz": 5.04, "highest_NQR_line_MHz": 2.52}}}, "structure": {"cell": {"a": 4.654, "c": 13.309}, "sites": [["Ni", "8d", 0.3855, 0.25, 0.125], ["Bi", "4a", 0, 0, 0], ["S", "4b", 0, 0, 0.5]], "relaxed_in": "r²SCAN", "starting_structure": "a calculated one from the Alexandria database"}, "ground_state": {"method": "r²SCAN", "program": "our DFT code", "energy_above_hull_meV_per_atom": 84, "magnetic_order": "none"}, "notes_on_the_results": {"notes": ["By Löwdin's projections, Bi's p orbital along the axis of Vzz holds 1.22 electrons, and the two across it 0.98 each on average. These counts move charge from anions to cations, so they compare only between sites with like neighbours, and to about 0.03 electron. In our tests such counts followed large changes of a gradient, but not always those of about 10%.", "At Ni and S, a coarser mesh of k-points may change the gradient by up to a quarter, or by 0.04 × 10²¹ V/m² where it is small.", "The remaining notes are on the crystal's structure and ground state.", "Another structure of this formula, one from Alexandria in space group Pmma, lies 40 meV per atom below the crystal."]}, "run_times": {"this_property": ["Our DFT code, r²SCAN single point with electric field gradients (8 atoms, 3,087 k-points, 800 eV cutoff): 31 s on 16 vCPUs (AMD EPYC).", "Our DFT code, r²SCAN single point with electric field gradients (8 atoms, 1,600 k-points, 800 eV cutoff): 4.2 min on 4 vCPUs (Intel Xeon).", "Our DFT code, r²SCAN single point (8 atoms, 800 k-points): 40 s on 4 vCPUs (Intel Xeon).", "Together these used 28 vCPU-minutes."]}}